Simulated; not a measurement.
{"formula": "Fr2KYF6", "space_group": "Fm-3m", "property": "spin–orbit splittings at the band edges", "method": {"name": "r²SCAN with spin–orbit coupling", "program": "dft", "known_error": "In our tests on 11 semiconductors with no atom heavier than tellurium, r²SCAN's split-off energies were typically 5% under the measured ones (in Carrier and Wei, arXiv:cond-mat/0403409), while its gaps are usually too narrow, and its spin splittings have had only one test against measurement (Sakano et al., arXiv:1205.3005)."}, "notes": ["The bands, and so the gap, were made self-consistent with spin–orbit coupling, with no atom moved.", "The crystal has an inversion, which with time reversal keeps every level twofold, so no band's spins are split.", "Coordinates of k are in the reciprocal axes of the conventional cell.", "The remaining notes are on the crystal's structure and ground state.", "Nearly all the compounds of Fr from which the hull is built are copies of like elements' compounds, so a missing competing phase is likelier than usual.", "The gap of a halide in r²SCAN is typically 25 to 35% too narrow, by our tests.", "With spin–orbit coupling a gap in r²SCAN is usually too narrow, so it needn't be nearer the real one than the gap without."], "structure": {"cell": {"a": 9.506}, "sites": [["Fr", "8c", 0.25, 0.25, 0.25], ["K", "4a", 0, 0, 0], ["Y", "4b", 0.5, 0.5, 0.5], ["F", "24e", 0.2716, 0, 0]], "relaxed_in": "r²SCAN", "starting_structure": "a guess, made by putting other elements into another crystal's structure, with its cell estimated from like compounds, by learned potentials and a fit to DFT's volumes"}, "values": {"r²SCAN_gap_without_the_coupling_eV": 7.19, "r²SCAN_gap_with_the_coupling_eV": 7.07, "valence_top_at": "near k = (0.15, 0.15, 0.15)", "conduction_bottom_at": "Γ", "valence_spin_splitting_meV": 0, "valence_spin_splitting_coefficient_α_eV_Å": 0, "conduction_spin_splitting_meV": 0, "conduction_spin_splitting_coefficient_α_eV_Å": 0}, "ground_state": {"method": "r²SCAN", "program": "dft", "energy_above_hull_meV_per_atom": 0, "magnetic_order": "none"}, "notes_on_the_results": {"notes": ["Without the coupling, the valence edge at Γ is a threefold level. With it, the second pair of levels there lies under 1 meV lower than the first, and the third 118 meV lower. The closest fit to one threefold level has a split-off energy of 118 meV. That doesn't count as a value, since without the coupling another level lies only 45 meV beyond it, and may be among those pairs.", "Without the coupling, the conduction edge isn't a threefold level that lies clear of the other bands, so it gets no split-off energy."]}, "run_times": {"this_property": ["r²SCAN+SOC single point with band energies (10 atoms, 4×4×4 k-mesh, with a search for the band edges over many further k-points): 43 s on 16 vCPUs (Intel Xeon)."]}}